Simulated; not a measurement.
{"material": "ZrO2 with Ce on 6.25% of the cation sites, as a (111) film at -2% biaxial strain", "series": ["Fluorite oxides with 2 Ce on cation sites, in a cell of 32 formula units, as a (111) film at -2% strain: the host changes", "ZrO2 with 2 X on cation sites, in a cell of 32 formula units, as a (111) film at -2% strain: the element X changes", "ZrO2 with 2 Ce on cation sites, in a cell of 32 formula units, as a (111) film: the strain changes", "ZrO2 with n Ce on cation sites, in a cell of 32 formula units, as a (111) film at -2% strain: the number n changes"], "method": "Plane-wave PAW DFT in our DFT code, with static nuclei, in a neutral periodic cell of 32 formula units, Zr30Ce2O64. Structures were searched with the learned potential PET-MAD, which also proposed the steps, and relaxed on r²SCAN+rVV10's forces at the k-point (¼, ¼, ¼). Values in r²SCAN, PBEsol and LDA are each relaxed again in that functional, on its own lattice, and HSE06's are single points on the r²SCAN+rVV10 structures. Energies, gaps and charges are taken on four k-points that include Γ, after a search for lower electronic states, which also tries spin in the main method, and in the others if the gap is narrow. A gap is between the last filled and the first empty level there, a defect's included. The smooth cutoff is centred at 570 eV, or 510 eV in HSE06. The film is a bulk cell with no surfaces, whose plane is held at this strain from the same composition's stress-free polar phase (positive is tensile). It can stretch and shear out of that plane. The polar phase's long axis is a, its polar and spacer layers alternate along b, and its polar axis is c. Space groups are those of the pure oxides. The starting state was tested for a plateau by relaxing its atoms further, towards 0.001 eV/Å, and then its cell if they moved, and any fall of over 0.5 meV per formula unit was kept. The reversed states and any minimum on a route weren't tested so. The cations are in one fixed quasi-random arrangement. Coordinations are Hoppe's effective ones, with their weighted bond lengths. The dopants' and vacancies' sites aren't searched again in the reversed state, so it can differ in energy. Uniform reversal is a climbing elastic band on which the rows of anions along c are held in step, as is the ions' net shift along a and b. The atoms are otherwise free. A barrier is its top over the starting state. That top wasn't tested for a second unstable direction, so a lower way may lie beside it. The polarisation is half the charge that a reversal moves along c, by Berry phases. Those phases, and the images' and the reversed state's energies, are at (¼, ¼, ¼). The steepest slope is the field along c at which the band's own path would run downhill throughout. Nothing is relaxed in a field, so it only estimates the intrinsic coercive field. Real films switch by nuclei and moving walls, at lower fields. The free path holds no atoms, and its barrier depends on the cell's size. It was searched with PET-MAD, on which its way between the saddles rests. The other methods have only the saddle that is highest in the main one.", "known_errors": ["The checks against measurements give mean differences, for r²SCAN+rVV10 unless another method is named. Our marks were set beforehand. A value's is in brackets, and changes between compositions or stresses have to be within 50% of their size, with 80% going the right way.", "The polarisation by the tetragonal route, against spontaneous ones inferred from Y-doped HfO2 films: 12% off on 3 values (mark 20%). This met our marks.", "That polarisation, against √3 times the remanent one of (111) HfO2 films with Ce, Y or Zr: 2.1 times as large on 5 values (mark 20%); the changes are 46% off; 2 of 2 go the right way. This missed our marks. A remanent value counts only the part of a film that is polar and switches.", "The steepest slope of a uniform reversal's energy against its polarisation, on the route where it's least, against the coercive fields along c of (111) HfO2 films with Ce, Y or Zr: 7.7 times as large on 5 values (mark 50%). This missed our marks. Films switch by nuclei and moving walls.", "Barriers have no measured values. Other dopants weren't checked, nor the effects of vacancies or strain.", "VASP's r²SCAN+rVV10 differs by 4% on 22 barriers (of 74 meV per formula unit on average).", "In undoped crystals, on 24 barriers (of 106 meV per formula unit on average), the differences from the RPA are 5% for r²SCAN+rVV10, 7% for r²SCAN, 5% for PBEsol, 9% for LDA and 12% for HSE06.", "The free path is searched twice, the second time harder, and the lower sound one is kept. ", "Our DFT code warns that the Berry phases' mesh is coarse, but 2×2×4 k-points changed 15 polarisations by 0.3% at most.", "Another quasi-random arrangement of the dopants changed 48 uniform barriers by 11% on average, and 37 meV per formula unit at most."], "starting_state": {"r²SCAN+rVV10": {"a_b_c_A": [5.237, 5.058, 5.086], "angles_deg": [88.3, 88.6, 88.6], "volume_per_cation_site_A3": 33.64, "by_element": {"Ce": {"coordination": 6.8, "bond_A": 2.255, "bader_charge_e": 2.41}, "Zr": {"coordination": 6.8, "bond_A": 2.135, "bader_charge_e": 2.69}, "O": {"coordination": 3.4, "bond_A": 2.139, "bader_charge_e": -1.33}}, "mean_anion_shifts_from_fluorite_A": {"tetragonal_along_a": 0.345, "polar_along_c": 0.287, "antipolar_along_c": 0.281}, "mean_stress_in_the_plane_GPa": -7.8}, "gap_eV": {"r²SCAN+rVV10": 2.45, "HSE06": 4.07}}, "uniform_reversal": {"by the tetragonal structure": {"motion": "The threefold oxygens go back through their fluorite sites, and the same layers end polar.", "barrier_meV_per_formula_unit": {"r²SCAN+rVV10": 32.2, "HSE06": 27.6}, "polarisation_uC_per_cm2": {"r²SCAN+rVV10": 55.0, "r²SCAN": 52.8, "PBEsol": 55.1, "LDA": 56.9}, "steepest_slope_as_a_field_there_and_back_MV_per_cm": {"r²SCAN+rVV10": [7.8, 7.1], "PBEsol": [7.7, 6.7], "LDA": [11.0, 8.6]}, "reversed_state's_energy_meV_per_formula_unit": {"r²SCAN+rVV10": 7.5, "r²SCAN": 7.7, "PBEsol": 7.3, "LDA": 7.8}, "no_field": "In r²SCAN the band takes another way, or is too irregular for one.", "r²SCAN+rVV10": {"tetragonal_minimum": "yes", "polarisation_normal_to_the_film_uC_per_cm2": 32.8, "anions'_mean_travel_against_the_cations_A": 0.586, "effective_charge_of_an_anion_over_that_travel_e": -1.97, "images": {"charge_switched_uC_per_cm2": [0.0, 7.3, 15.0, 24.7, 32.7, 43.0, 53.8, 65.4, 76.1, 85.0, 94.3, 102.3, 110.0], "energy_meV_per_formula_unit": [0.0, 5.1, 14.9, 21.7, 18.0, 6.6, -0.8, 9.8, 26.5, 32.3, 25.1, 13.5, 7.5], "largest_force_left_eV_per_A": 0.04}}, "top": {"r²SCAN+rVV10": {"a_b_c_A": [5.25, 5.076, 5.099], "angles_deg": [88.0, 88.3, 88.3], "volume_per_cation_site_A3": 33.92, "by_element": {"Ce": {"coordination": 7.0, "bond_A": 2.263, "bader_charge_e": 2.41}, "Zr": {"coordination": 6.4, "bond_A": 2.127, "bader_charge_e": 2.69}, "O": {"coordination": 3.2, "bond_A": 2.134, "bader_charge_e": -1.34}}, "mean_anion_shifts_from_fluorite_A": {"tetragonal_along_a": 0.306, "polar_along_c": -0.159, "antipolar_along_c": -0.127}, "mean_stress_in_the_plane_GPa": -6.7}, "gap_eV": {"r²SCAN+rVV10": 2.61, "HSE06": 4.21}}}, "with the layers changing roles": {"motion": "The spacer layers turn polar as the polar ones turn into spacers. Halfway is the Pbcn structure, or the tetragonal one where the antipolar shift vanishes.", "barrier_meV_per_formula_unit": {"r²SCAN+rVV10": 22.2, "HSE06": 18.4}, "polarisation_uC_per_cm2": {"r²SCAN+rVV10": 53.8, "r²SCAN": 51.8, "PBEsol": 54.0, "LDA": 55.7}, "steepest_slope_as_a_field_there_and_back_MV_per_cm": {"r²SCAN+rVV10": [6.4, 6.4], "r²SCAN": [5.7, 5.7], "PBEsol": [5.9, 5.9], "LDA": [8.5, 8.5]}, "reversed_state's_energy_meV_per_formula_unit": {"r²SCAN+rVV10": 0.0, "r²SCAN": 0.0, "PBEsol": 0.0, "LDA": 0.0}, "antipolar_shift_near_halfway_A": {"r²SCAN+rVV10": 0.01, "r²SCAN": 0.01, "PBEsol": 0.01, "LDA": 0.01}, "r²SCAN+rVV10": {"polarisation_normal_to_the_film_uC_per_cm2": 32.1, "anions'_mean_travel_against_the_cations_A": 0.574, "effective_charge_of_an_anion_over_that_travel_e": -1.97, "images": {"charge_switched_uC_per_cm2": [0.0, 10.8, 24.7, 33.7, 42.5, 48.9, 54.2, 60.8, 67.0, 75.3, 82.8, 96.8, 107.7], "energy_meV_per_formula_unit": [0.0, 9.9, 22.3, 17.3, 7.1, 1.4, 0.3, 8.9, 18.6, 22.3, 10.1, 0.0], "largest_force_left_eV_per_A": 0.04}}, "top": {"r²SCAN+rVV10": {"a_b_c_A": [5.247, 5.082, 5.108], "angles_deg": [87.8, 88.2, 88.2], "volume_per_cation_site_A3": 34.0, "by_element": {"Ce": {"coordination": 7.1, "bond_A": 2.274, "bader_charge_e": 2.42}, "Zr": {"coordination": 6.4, "bond_A": 2.129, "bader_charge_e": 2.69}, "O": {"coordination": 3.2, "bond_A": 2.136, "bader_charge_e": -1.34}}, "mean_anion_shifts_from_fluorite_A": {"tetragonal_along_a": 0.303, "polar_along_c": -0.148, "antipolar_along_c": 0.122}, "mean_stress_in_the_plane_GPa": -5.6}, "gap_eV": {"r²SCAN+rVV10": 2.6, "HSE06": 4.16}}}, "across the cation planes": {"motion": "The threefold oxygens go on through a plane of cations, by the Pbcm structure. That moves charge the opposite way to the other two routes.", "barrier_meV_per_formula_unit": {"r²SCAN+rVV10": 114.9, "r²SCAN": 128.7, "PBEsol": 120.2, "LDA": 115.7, "HSE06": 149.1}, "polarisation_uC_per_cm2": {"r²SCAN+rVV10": 66.0, "r²SCAN": 67.6, "PBEsol": 66.5, "LDA": 66.6}, "steepest_slope_as_a_field_there_and_back_MV_per_cm": {"r²SCAN+rVV10": [12.7, 12.1], "r²SCAN": [13.7, 13.1], "PBEsol": [14.7, 13.9], "LDA": [15.4, 14.0]}, "reversed_state's_energy_meV_per_formula_unit": {"r²SCAN+rVV10": 5.0, "r²SCAN": 5.3, "PBEsol": 5.1, "LDA": 5.4}, "r²SCAN+rVV10": {"polarisation_normal_to_the_film_uC_per_cm2": 39.4, "anions'_mean_travel_against_the_cations_A": 0.683, "effective_charge_of_an_anion_over_that_travel_e": -2.03, "images": {"charge_switched_uC_per_cm2": [0.0, 7.7, 17.7, 31.2, 47.6, 66.2, 83.4, 99.3, 113.1, 123.9, 131.9], "energy_meV_per_formula_unit": [0.0, 5.3, 24.7, 59.2, 97.8, 115.0, 101.5, 68.5, 33.4, 5.0], "largest_force_left_eV_per_A": 0.05}}, "top": {"r²SCAN+rVV10": {"a_b_c_A": [5.262, 5.018, 5.004], "angles_deg": [89.7, 89.1, 88.8], "volume_per_cation_site_A3": 33.02, "by_element": {"Ce": {"coordination": 6.5, "bond_A": 2.256, "bader_charge_e": 2.4}, "Zr": {"coordination": 6.1, "bond_A": 2.121, "bader_charge_e": 2.67}, "O": {"coordination": 3.1, "bond_A": 2.115, "bader_charge_e": -1.33}}, "mean_anion_shifts_from_fluorite_A": {"tetragonal_along_a": 0.379, "polar_along_c": 0.621, "antipolar_along_c": 0.621}, "mean_stress_in_the_plane_GPa": -5.2}, "gap_eV": {"r²SCAN+rVV10": 2.47, "HSE06": 4.1}}}}, "easiest_uniform_route": {"r²SCAN+rVV10": "with the layers changing roles", "LDA": "with the layers changing roles", "HSE06": "with the layers changing roles"}, "lowest_free_path_found": {"search": "PET-MAD relaxed 14 paths, towards 3 reversed states. The one that was kept, by its r²SCAN+rVV10 top, began as the route with the layers changing roles, taken as a moving front. It has 3 high summits in PET-MAD, of which r²SCAN+rVV10 refined 1.", "barrier_meV_per_formula_unit": {"r²SCAN+rVV10": 16.8, "r²SCAN": 15.7, "PBEsol": 14.6, "LDA": 11.1, "HSE06": 14.9}, "PET-MAD": {"deepest_well_on_the_way_under_both_polar_states_meV_per_formula_unit": 7}, "r²SCAN+rVV10": {"barrier_eV_per_cell": 0.54, "barrier_over_the_lowest_uniform_one": 0.76, "rows_of_oxygen_at_the_top": {"under a fifth of the way": 1, "on their way": 7, "over four fifths of the way": 8}}, "top": {"r²SCAN+rVV10": {"a_b_c_A": [5.227, 5.09, 5.12], "angles_deg": [87.6, 88.3, 88.4], "volume_per_cation_site_A3": 34.0, "by_element": {"Ce": {"coordination": 7.3, "bond_A": 2.286, "bader_charge_e": 2.42}, "Zr": {"coordination": 6.5, "bond_A": 2.133, "bader_charge_e": 2.69}, "O": {"coordination": 3.3, "bond_A": 2.141, "bader_charge_e": -1.34}}, "mean_anion_shifts_from_fluorite_A": {"tetragonal_along_a": 0.301, "polar_along_c": -0.161, "antipolar_along_c": 0.126}, "mean_stress_in_the_plane_GPa": -5.0}, "gap_eV": {"r²SCAN+rVV10": 2.48, "HSE06": 4.02}}}, "changes": {"from": "ZrO2 with Ce on 6.25% of the cation sites, as a (111) film at 0% biaxial strain", "the barrier to uniform reversal by the tetragonal structure, in meV per formula unit": {"r²SCAN+rVV10": -1.8, "LDA": 0.3, "HSE06": -4.9, "methods_agree_on_the_sign": "too close to tell among these, but there is no value in r²SCAN"}, "the barrier to uniform reversal with the layers changing roles, in meV per formula unit": {"r²SCAN+rVV10": -9.9, "LDA": -9.0, "HSE06": -12.9, "methods_agree_on_the_sign": "yes"}, "the barrier to uniform reversal across the cation planes, in meV per formula unit": {"r²SCAN+rVV10": -17.8, "r²SCAN": -16.1, "PBEsol": -17.4, "LDA": -21.5, "HSE06": -16.0, "methods_agree_on_the_sign": "yes"}, "the barrier on the lowest free path found, in meV per formula unit": {"r²SCAN+rVV10": -14.0, "r²SCAN": -14.8, "PBEsol": -14.8, "LDA": -14.2, "HSE06": -15.8, "methods_agree_on_the_sign": "yes"}, "the polarisation that reverses by the tetragonal structure, in μC/cm²": {"r²SCAN+rVV10": 4.1, "r²SCAN": 4.0, "PBEsol": 3.6, "LDA": 3.7, "methods_agree_on_the_sign": "yes"}, "the polarisation that reverses across the cation planes, in μC/cm²": {"r²SCAN+rVV10": -2.2, "r²SCAN": -2.1, "PBEsol": -1.7, "LDA": -1.7, "methods_agree_on_the_sign": "yes"}}, "r²SCAN+rVV10_structure_at_the_top_with_the_layers_changing_roles": {"cell_A": [[10.49, 0.189, 0.199], [0.125, 10.161, 0.199], [0.125, 0.189, 10.214]], "fractional_positions": {"Ce": "0.0035 0.0002 0.0224; 0.2445 0.5039 0.2734", "Zr": "0.0084 0.9942 0.5272; 0.9891 0.2586 0.2812; 0.9889 0.2562 0.7743; 0.0051 0.4965 0.0245; 0.0087 0.4927 0.5300; 0.9856 0.7553 0.2753; 0.9882 0.7502 0.7712; 0.2426 0.0002 0.2812; 0.2476 0.0027 0.7764; 0.2606 0.2556 0.0268; 0.2618 0.2576 0.5316; 0.2458 0.5022 0.7794; 0.2614 0.7625 0.0308; 0.2600 0.7594 0.5347; 0.5077 0.9944 0.0270; 0.5083 0.9938 0.5287; 0.4910 0.2496 0.2739; 0.4931 0.2531 0.7756; 0.5075 0.4929 0.0282; 0.5063 0.4949 0.5277; 0.4905 0.7564 0.2779; 0.4907 0.7522 0.7768; 0.7436 0.0042 0.2814; 0.7422 0.9976 0.7808; 0.7602 0.2598 0.0343; 0.7596 0.2597 0.5330; 0.7415 0.5019 0.2811; 0.7413 0.5006 0.7800; 0.7573 0.7549 0.0323; 0.7591 0.7589 0.5309", "O": "0.1660 0.1130 0.1281; 0.0797 0.1052 0.3714; 0.1678 0.1042 0.6181; 0.0984 0.1200 0.8688; 0.1050 0.3660 0.1488; 0.1370 0.3596 0.4061; 0.1101 0.3656 0.6536; 0.1485 0.3708 0.9020; 0.1552 0.6131 0.1118; 0.0792 0.6133 0.3801; 0.1635 0.6083 0.6238; 0.0813 0.6063 0.8686; 0.1135 0.8625 0.1572; 0.1468 0.8680 0.4053; 0.1072 0.8657 0.6526; 0.1483 0.8677 0.8972; 0.4152 0.1387 0.1282; 0.3304 0.1471 0.3743; 0.4147 0.1401 0.6298; 0.3400 0.1419 0.8777; 0.3630 0.3782 0.1431; 0.3992 0.3816 0.4029; 0.3574 0.3846 0.6503; 0.3990 0.3870 0.8970; 0.4090 0.6384 0.1325; 0.3389 0.6507 0.3846; 0.4133 0.6394 0.6327; 0.3321 0.6455 0.8780; 0.3582 0.8856 0.1516; 0.3969 0.8910 0.4010; 0.3589 0.8842 0.6514; 0.3970 0.8858 0.9010; 0.6620 0.1106 0.1274; 0.5839 0.1082 0.3778; 0.6644 0.1114 0.6280; 0.5886 0.1085 0.8768; 0.6094 0.3662 0.1515; 0.6458 0.3668 0.4014; 0.6086 0.3685 0.6512; 0.6461 0.3648 0.9005; 0.6588 0.6094 0.1269; 0.5832 0.6090 0.3772; 0.6618 0.6121 0.6280; 0.5835 0.6077 0.8779; 0.6068 0.8664 0.1501; 0.6448 0.8670 0.4007; 0.6086 0.8677 0.6524; 0.6437 0.8639 0.9003; 0.9062 0.1480 0.1383; 0.8303 0.1474 0.3799; 0.9175 0.1456 0.6267; 0.8401 0.1363 0.8827; 0.8553 0.3904 0.1502; 0.8932 0.3914 0.4020; 0.8574 0.3877 0.6516; 0.8957 0.3816 0.9017; 0.9116 0.6431 0.1280; 0.8279 0.6484 0.3748; 0.9121 0.6425 0.6261; 0.8324 0.6364 0.8806; 0.8509 0.8826 0.1534; 0.8958 0.8888 0.3994; 0.8560 0.8883 0.6467; 0.8891 0.8764 0.8946"}}, "notes_on_the_results": {"doubts": ["In r²SCAN the band by the tetragonal structure settled on another way than in r²SCAN+rVV10, so its top (37.5 meV per formula unit) isn't counted as this route's barrier."]}, "run_times": ["tighter r²SCAN+rVV10 relaxations of the phases in our DFT code, 5 runs (96 atoms): 45 to 180 s each on 8 vCPUs (AMD EPYC, Intel Xeon).", "one route's r²SCAN+rVV10 relaxations and elastic bands in our DFT code, with starts and steps from PET-MAD, 3 runs (96 atoms): 1,563 to 1,925 s each on 8 vCPUs (Intel Xeon).", "a search for paths with PET-MAD, and its r²SCAN+rVV10 saddles in our DFT code, 2 runs (96 atoms): 964 to 2,082 s each on 16 vCPUs (Intel Xeon).", "r²SCAN+rVV10 single points in our DFT code, with a search for lower electronic states and Bader charges (96 atoms): 1,143 s on 8 vCPUs (AMD EPYC).", "the phases, bands and saddle relaxed again in r²SCAN, in our DFT code, with steps from PET-MAD (96 atoms): 1,902 s on 8 vCPUs (Intel Xeon).", "tighter r²SCAN relaxations of the phases in our DFT code (96 atoms): 206 s on 8 vCPUs (AMD EPYC).", "r²SCAN single points in our DFT code, with a search for lower electronic states (96 atoms): 1,783 s on 8 vCPUs (Intel Xeon).", "the phases, bands and saddle relaxed again in PBEsol, in our DFT code, with steps from PET-MAD (96 atoms): 2,321 s on 8 vCPUs (Intel Xeon).", "tighter PBEsol relaxations of the phases in our DFT code (96 atoms): 282 s on 8 vCPUs (Intel Xeon).", "PBEsol single points in our DFT code, with a search for lower electronic states (96 atoms): 1,258 s on 8 vCPUs (Intel Xeon).", "the phases, bands and saddle relaxed again in LDA, in our DFT code, with steps from PET-MAD (96 atoms): 1,064 s on 8 vCPUs (AMD EPYC).", "tighter LDA relaxations of the phases in our DFT code (96 atoms): 159 s on 8 vCPUs (AMD EPYC).", "LDA single points in our DFT code, with a search for lower electronic states (96 atoms): 1,163 s on 8 vCPUs (Intel Xeon).", "HSE06 single points in our DFT code, with a search for lower electronic states (96 atoms): 79 s on one H100.", "r²SCAN+rVV10 single points in our DFT code, with a search for lower electronic states and Berry phases (96 atoms): 7,096 s on 8 vCPUs (Intel Xeon).", "r²SCAN single points in our DFT code, with a search for lower electronic states and Berry phases (96 atoms): 1,372 s on 8 vCPUs (AMD EPYC).", "PBEsol single points in our DFT code, with a search for lower electronic states and Berry phases (96 atoms): 1,274 s on 8 vCPUs (AMD EPYC 9755).", "LDA single points in our DFT code, with a search for lower electronic states and Berry phases (96 atoms): 2,234 s on 8 vCPUs (Intel Xeon)."]}